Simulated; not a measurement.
{"formula": "Ni2PdSb6", "space_group": "P-31m", "property": "electron–phonon coupling and superconductivity", "method": {"name": "Harmonic phonons and their coupling to the electrons by linear response in r²SCAN, without spin–orbit coupling, and then the isotropic Eliashberg equations, with an assumed μ* of 0.13, the conventional value (arXiv:cond-mat/9604124), which we take at the phonons' root mean square energy", "program": "dft", "known_error": "In our tests on 39 superconductors it gave 0.3 to 5.5 times the measured transition temperature, and typically 1.3 times, on 20 its λ was typically 1.5 times the value inferred from experiment, and a few metals that hardly superconduct, or don't, got transitions of up to 12 K."}, "notes": ["The mesh of phonons stands for a supercell 13 Å wide. The electrons' smearing of 0.4 eV, with which the phonons were calculated, can hide a weak charge-density wave.", "A transition temperature of zero means that none was found down to 0.1 K."], "structure": {"cell": {"a": 6.706, "c": 5.111}, "sites": [["Ni", "2c", "1/3", "2/3", 0], ["Pd", "1b", 0, 0, 0.5], ["Sb", "6k", 0.363, 0, 0.2648]], "relaxed_in": "r²SCAN", "starting_structure": "a calculated one from the Alexandria database"}, "values": {"electron_phonon_coupling_lambda": 0.24, "lambda_by_the_element_that_moves": {"Ni": 0.03, "Pd": 0.02, "Sb": 0.19}, "three_lowest_branches_share_of_lambda_percent": 27, "most_strongly_coupled_share_of_the_zone_that_gives_half_of_lambda_percent": 46, "superconducting_temperature_K": 0.0, "superconducting_temperature_at_other_mu_star_K": {"0.10": 0, "0.16": 0}, "superconducting_temperature_anisotropic_K": 0.0, "sommerfeld_coefficient_with_phonon_enhancement_mJ_per_K2_per_mol_of_formula_units": 9.6, "states_of_both_spins_at_fermi_level_per_eV_per_atom": 0.36, "plasma_energy_eV": 3.7, "root_mean_square_fermi_speed_1e6_m_per_s": 0.56, "coupling_weighted_logarithmic_mean_phonon_energy_meV": 12, "coupling_weighted_root_mean_square_phonon_energy_meV": 15, "lambda_times_mean_square_phonon_energy_meV2": 56, "phonon_energy_below_which_half_of_lambda_lies_meV": 13, "highest_phonon_energy_meV": 31}, "ground_state": {"method": "r²SCAN", "program": "dft", "energy_above_hull_meV_per_atom": 20, "magnetic_order": "none"}, "notes_on_the_results": {"notes": ["With an eighth of the points on the mesh for the Fermi surface, λ comes out within 1%. The full mesh's density of states is within 3% of the converged one. The phonons' own mesh wasn't refined. The phonons were calculated directly at only some of the wavevectors that would double the primitive cell, so an instability there could be missed. They are only interpolated at q = (0, 0, 0.5) and q = (0.5, 0, 0.5) in the reciprocal axes of the cell that is given."]}, "run_times": {"this_property": ["r²SCAN single point, 2 runs (9 atoms): 5 s (80 k-points) and 23 s (640 k-points) on 4 vCPUs (AMD EPYC).", "r²SCAN relaxation (9 atoms, 288 k-points, 4 steps): 16 s on 16 vCPUs (AMD EPYC).", "r²SCAN DFPT electron–phonon coupling with its ground state, Boltzmann resistivity and Eliashberg equations (9 atoms, 96 k-points, 12-point q-mesh, 2,592-point fine k- and q-mesh): 36 min on 60 vCPUs (AMD EPYC).", "Together these used 37 vCPU-hours."]}}